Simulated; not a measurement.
{"formula": "MnOSe", "space_group": "Pnma", "property": "orbital make-up of the electronic states", "method": {"name": "r²SCAN+rVV10, with Löwdin's projections of the states", "program": "our DFT code", "known_error": "In our tests on 61 crystals, our DFT code and VASP agreed within 0.05 eV on a centre and 1 point on a share nine times in ten, but another choice of orbitals often changes a share by 10 to 60% of itself, and typically moves a centre by 0.1 eV, or by 0.3 for an early metal's d and 0.7 for a metal's p."}, "notes": ["Our DFT code projects the states on free atoms' orbitals, made orthogonal by Löwdin's method, and our own script averages over energy, so counts and shares are approximate.", "A shell's centre is the mean energy of the middle 80% of its filled states, over all its element's atoms, and its marks are the means around their 10% and 90% points. Its count includes its share of the bonds, so a formally empty shell has one too.", "What a shell has below the lowest energy that is counted, as in the 2s bands of N, O and F, is left out, so its count can be short.", "Energies are from the valence-band top, and states are counted down to −12 eV. A shell may have gaps between its marks, so its centre is a mean and needn't be a level. Weight in a distant band can pull a mark far out, and the centre too.", "The shares of the highest filled and the lowest empty state are means over any states that are degenerate with them. Those within 0.3 eV can differ, since a flatter band nearby can outweigh that state.", "The rest of the states lies in shells that aren't named, such as most elements' outer s, or in no orbital, as between the atoms. Most metals' empty p shells aren't projected on, so their neighbours' counts and shares take in part of that weight.", "These states are calculated without spin–orbit coupling, which would split Se 4p.", "The remaining notes are on the crystal's structure and ground state.", "Without a U, the gap in r²SCAN+rVV10 of a compound with moments on an open d shell can be several times too narrow.", "r²SCAN+rVV10 can choose the wrong magnetic order, or give one to a crystal that really has none."], "caution": "The crystal's structure or ground state is in some doubt; see the notes after the results.", "values": {"filled_shells": {"Mn 3d": {"electrons_per_atom": 5.1, "centre_eV": -3.84, "lower_mark_eV": -6.1, "upper_mark_eV": -1.8}, "O 2p": {"electrons_per_atom": 4.9, "centre_eV": -4.51, "lower_mark_eV": -6.4, "upper_mark_eV": -1.7}, "Se 4p": {"electrons_per_atom": 4.3, "centre_eV": -3.13, "lower_mark_eV": -5.6, "upper_mark_eV": -1.3}}, "shares_within_0.3_eV_of_the_valence_band_top_percent": {"Se 4p": 55, "O 2p": 22, "Mn 3d": 21, "the rest": 2}, "shares_within_0.3_eV_of_the_conduction_band_bottom_percent": {"Mn 3d": 49, "Se 4p": 35, "O 2p": 10, "the rest": 6}, "shares_of_the_highest_filled_state_percent": {"Se 4p": 56, "O 2p": 23, "Mn 3d": 19, "the rest": 1}, "shares_of_the_lowest_empty_state_percent": {"Mn 3d": 53, "Se 4p": 31, "O 2p": 9, "the rest": 7}}, "structure": {"cell": {"a": 5.494, "b": 3.168, "c": 10.77}, "sites": [["Mn", "4c", 0.2161, 0.25, 0.0003], ["O", "4c", 0.4161, 0.25, 0.5848], ["Se", "4c", 0.0784, 0.25, 0.3641]], "relaxed_in": "r²SCAN+rVV10", "starting_structure": "a calculated one from the Alexandria database"}, "ground_state": {"method": "r²SCAN+rVV10", "program": "our DFT code", "energy_above_hull_meV_per_atom": 141, "magnetic_order": "antiferromagnetic"}, "notes_on_the_results": {"notes": ["The remaining notes are on the crystal's structure and ground state.", "In its magnetic order, a distortion strains the crystal by up to 0.3%, which is averaged out in the structure that is given."]}, "run_times": {"this_property": ["Our DFT code, r²SCAN+rVV10 single point with density of states (24 atoms, 81 k-points, 648-point k-mesh for the density of states, spin-polarised): 2.6 min on 16 vCPUs (AMD EPYC)."]}}